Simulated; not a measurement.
{"formula": "Sr3Ce2UAs6", "space_group": "C2/m", "property": "Bader charges", "method": {"name": "r²SCAN+rVV10, with Bader's analysis of the density", "program": "our DFT code", "known_error": "In our tests on over 100 crystals, our DFT code's and VASP's mean charges of an element differed by 0.01 e in the median, and by about 0.3 e at most, in perchlorates, where our DFT code's match a calculation with all the electrons."}, "notes": ["A Bader charge is not an oxidation state: in a salt it's usually smaller, and in an alloy it also counts how the atoms share the space.", "Our own script averages the atoms' charges, and gives any maximum of the density on a bond between two like atoms of a non-metal or metalloid to those atoms.", "Electrons between the atoms, as in an electride, count as an atom's unless the density has a maximum there.", "The values leave out spin–orbit coupling.", "The remaining notes are on the crystal's structure and ground state.", "r²SCAN leaves the 4f electron of trivalent Ce at the Fermi level, which can make an insulator a metal. A partly filled 4f shell has several states in r²SCAN, and a calculation can end in one that is up to 0.1 eV per atom above the lowest.", "A partly filled 5f shell has several states in r²SCAN, and a calculation can end in one that is up to 0.1 eV per atom above the lowest, with another gap and another ranking of the magnetic orders. In our tests, r²SCAN's volumes for metals with moments on uranium ran from 4% too small to 7% too large.", "r²SCAN+rVV10 can give a metal moments that are too large, or that the real one lacks, and can choose the wrong order."], "caution": "The crystal's structure or ground state is in some doubt; see the notes after the results.", "values": {"mean_charges_e": {"Sr": 1.43, "Ce": 1.68, "U": 1.77, "As": -1.57}, "mean_basin_volumes_Å3": {"Sr": 19.9, "Ce": 21.2, "U": 21.4, "As": 36.1}}, "structure": {"cell": {"a": 7.445, "b": 12.894, "c": 7.503, "beta": 109.33}, "sites": [["Sr", "2a", 0, 0, 0], ["Sr", "4g", 0, 0.3311, 0], ["Ce", "4h", 0, 0.1663, 0.5], ["U", "2d", 0, 0.5, 0.5], ["As", "4i", 0.2528, 0, 0.7199], ["As", "8j", 0.2341, 0.3393, 0.7206]], "relaxed_in": "r²SCAN+rVV10", "starting_structure": "a calculated one from the Alexandria database"}, "ground_state": {"method": "r²SCAN+rVV10", "program": "our DFT code", "energy_above_hull_meV_per_atom": 0, "magnetic_order": "antiferromagnetic"}, "notes_on_the_results": {"notes": ["The remaining notes are on the crystal's structure and ground state.", "One compound that might be among its lowest competing phases, Ce₅UAs₆ (from Alexandria, space group C2/m, with 12 atoms in its primitive cell), went uncalculated, so the energy above the hull may be too low.", "The ground state's moments on uranium are the spins alone, without the orbital moments that spin–orbit coupling brings. The real moments on uranium, and their order, may be quite different, and in many such metals they vanish.", "The ground state's Fermi level lies less than 0.1 eV above a gap of about 0.5 eV, with 2 electrons between them for every 24 atoms, and less than 0.1 eV below a gap of about 0.4 eV, with 2 holes between them for every 24 atoms. DFT can miss strong correlation in the 5f bands of uranium, so the real states at the Fermi level may be quite different."]}, "run_times": {"this_property": ["Our DFT code, r²SCAN+rVV10 single point with Bader charges (24 atoms, 144 k-points, spin-polarised): 3.0 min on 16 vCPUs (AMD EPYC)."]}}